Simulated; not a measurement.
{"formula": "Lu6WO12", "space_group": "R-3", "property": "lattice thermal conductivity", "of": {"temperature_K": 300}, "method": {"name": "the phonons' Boltzmann equation with three-phonon, four-phonon and isotope scattering, and wave-like tunnelling between branches, on forces from r²SCAN", "program": "The DFT code, phono3py 4.13 and FourPhonon 1.3, with our own scripts for the force constants", "known_error": "In our test of r²SCAN near 300 K on 44 crystals that are bonded in three dimensions, it lay typically 13% above single crystals' measured values and 50% above polycrystals', and one in ten was off by a factor of 2."}, "notes": ["The crystal is taken as perfectly ordered, and any mixing of its elements on one kind of site, as in a solid solution, would usually lower the conductivity, and greatly if their masses differ widely.", "The conductivity is a mean over directions, for the perfect lattice as it is at 0 K, whether or not that survives to this temperature.", "The force constants were fitted to the forces in 74 randomly displaced supercells, with Born charges found by perturbation theory with r²SCAN.", "The strongest bonds set the cubic forces' share, which says little of a loosely held atom.", "The carriers' medians are weighted by the heat that each mode carries, and that of the free path needn't be the product of the other two. These medians follow whichever modes still carry the heat, so more scattering can raise them.", "Branches are counted from the lowest at each wavevector.", "The phonons' mesh has 375 wavevectors, and a listed mode's share of the heat is that of all its equivalent wavevectors together. The modes nearest Γ also stand for the longer waves that the mesh misses, so their shares, and those of the lowest frequencies, depend on the mesh.", "Tunnelling between branches is in the conductivity, and is left out of the shares of the heat and of the medians.", "The grains' walls are taken to scatter every phonon. The values by axis within one grain have the bulk crystal's tunnelling.", "Wavevectors q are in the reciprocal axes of the conventional cell. After ≡ comes the shortest equivalent one.", "The values leave out spin–orbit coupling.", "The remaining notes are on the crystal's structure and ground state.", "In a wide-gap oxide of Ti, V, Nb, Ta, Mo or W, the gap in r²SCAN is typically 0 to 15% below the measured edge of absorption, by our tests.", "With spin–orbit coupling a gap in r²SCAN is usually too narrow, so it needn't be nearer the real one than the gap without."], "values": {"conductivity_W_per_m_K": 4.0, "conductivity_by_axis_W_per_m_K": {"a": 3.6, "b": 3.6, "c": 4.8}, "isotopically_pure_conductivity_W_per_m_K": 4.0, "conductivity_in_100_nm_grains_W_per_m_K": 2.7, "conductivity_by_axis_within_one_100_nm_grain_W_per_m_K": {"a": 2.5, "b": 2.5, "c": 3.3}, "frequency_below_which_heat_is_carried_in_100_nm_grains_cm-1": {"50%": 59, "90%": 246}, "percent_of_heat_by_the_lowest_three_branches_in_100_nm_grains": 61, "lattice_thermal_diffusivity_mm2_per_s": 1.6, "isochoric_heat_capacity_MJ_per_m3_K": 2.56, "heat_carriers": {"median_free_path_nm": 52, "median_speed_km_per_s": 2.5, "median_lifetime_ps": 15, "percent_of_heat_capacity_that_carries_half_the_heat": 0.44}, "frequency_below_which_heat_is_carried_cm-1": {"50%": 47, "90%": 149}, "percent_of_heat_by_frequency_cm-1": {"0 to 50": 53, "50 to 100": 28, "100 to 150": 10, "150 to 200": 2, "200 to 250": 1, "250 to 300": 1, "300 to 350": 1, "over 350": 5}, "percent_of_heat_by_branch": {"1": 19, "2": 34, "3": 21, "4": 2, "5": 1, "6": 2, "7 to 57": 21}, "modes_that_carry_the_most_heat": [{"branch": 2, "at": "q = (1/5, 0, 0)", "equivalent_wavevectors": 6, "frequency_cm-1": 24, "speed_km_per_s": 2.9, "lifetime_ps": 110, "percent_of_heat": 12.9}, {"branch": 3, "at": "q = (1/5, 0, 0)", "equivalent_wavevectors": 6, "frequency_cm-1": 40, "speed_km_per_s": 4.7, "lifetime_ps": 18, "percent_of_heat": 5.7}, {"branch": 3, "at": "q = (0, 1/5, 1/5)", "equivalent_wavevectors": 6, "frequency_cm-1": 57, "speed_km_per_s": 4.9, "lifetime_ps": 16, "percent_of_heat": 4.5}, {"branch": 3, "at": "q = (0, 0, 1/5)", "equivalent_wavevectors": 2, "frequency_cm-1": 40, "speed_km_per_s": 5.4, "lifetime_ps": 26, "percent_of_heat": 3.4}, {"branch": 3, "at": "q = (1/5, 0, 1/5)", "equivalent_wavevectors": 6, "frequency_cm-1": 54, "speed_km_per_s": 4.5, "lifetime_ps": 14, "percent_of_heat": 3.4}, {"branch": 2, "at": "q = (0, 0, 1/5)", "equivalent_wavevectors": 2, "frequency_cm-1": 21, "speed_km_per_s": 2.9, "lifetime_ps": 83, "percent_of_heat": 3.1}, {"branch": 1, "at": "q = (0, 0, 1/5)", "equivalent_wavevectors": 2, "frequency_cm-1": 21, "speed_km_per_s": 2.9, "lifetime_ps": 83, "percent_of_heat": 3.1}, {"branch": 2, "at": "q = (1/5, 0, 1/5)", "equivalent_wavevectors": 6, "frequency_cm-1": 32, "speed_km_per_s": 2.7, "lifetime_ps": 32, "percent_of_heat": 2.8}], "heat_capacity_weighted_anharmonic_linewidth_percent_of_frequency": 2.5, "cubic_forces_at_classical_thermal_displacements_percent_of_harmonic": 15, "four_phonon_percent_of_heat_carrying_phonons_scattering": 14, "tunnelling_percent_of_conductivity": 12}, "structure": {"cell": {"a": 9.601, "c": 9.118}, "sites": [["Lu", "18f", 0.0395, 0.2535, 0.6422], ["W", "3a", 0, 0, 0], ["O", "18f", 0.0301, 0.2209, 0.3981], ["O", "18f", 0.0338, 0.1836, 0.8852]], "relaxed_in": "r²SCAN", "starting_structure": "a calculated one from the Alexandria database"}, "ground_state": {"method": "r²SCAN", "program": "dft", "energy_above_hull_meV_per_atom": 0, "magnetic_order": "none"}, "notes_on_the_results": {"notes": ["The conductivity would be 16% higher without four-phonon scattering, and unchanged in the relaxation-time approximation.", "Our own correction for the longest sound waves, which phono3py's mesh samples poorly, gives 17% of the conductivity.", "Tunnelling isn't calculated again for the mean values without four-phonon scattering, with one isotope of each element and in grains, but is held at 0.47 W/(m K).", "By the fitted force constants, the lowest optical mode at Γ is 82 cm⁻¹, with 94% of its kinetic energy on Lu; and the lowest mode of the waves that double the cell, at q = (0, 1/2, 1) ≡ (1/2, 1/2, 0), is 48 cm⁻¹, moving the atoms mostly perpendicular to c, with 86% of its kinetic energy on Lu and 14% on O.", "A separate calculation of its harmonic spectrum, by frozen waves, found no imaginary mode at its own wavevectors."]}, "run_times": {"this_property": ["Drawing of randomly displaced supercells: 2 s on 4 vCPUs (Intel Xeon).", "r²SCAN single point, 66 runs: from 11 s (76 atoms, 4 k-points) to 45 s (95 atoms, 9 k-points) on 16 vCPUs (AMD EPYC), summing to 23 min.", "r²SCAN single point, 12 runs: from 24 s to 31 s (both of those: 57 atoms, 4 k-points) on 4 vCPUs (AMD EPYC), summing to 5.4 min.", "r²SCAN DFPT permittivity and Born charges with their ground state (19 atoms, 54 k-points, further k-points of its own for the field's response): 10 s on 16 vCPUs (AMD EPYC).", "phono3py and FourPhonon, phonon Boltzmann transport with three-phonon scattering and randomly sampled four-phonon processes, after a fit of force constants to given forces (19 atoms, 375 three-phonon q-points): 3.3 min on 16 vCPUs (Intel Xeon).", "Together these used 7.3 vCPU-hours."]}}